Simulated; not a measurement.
{"formula": "Ca2Al3O6F", "space_group": "P-1", "property": "Bader charges", "method": {"name": "r²SCAN, with Bader's analysis of the density", "program": "our DFT code", "known_error": "In our tests on over 100 crystals, our DFT code's and VASP's mean charges of an element differed by 0.01 e in the median, and by about 0.3 e at most, in perchlorates, where our DFT code's match a calculation with all the electrons."}, "notes": ["A Bader charge is not an oxidation state: in a salt it's usually smaller, and in an alloy it also counts how the atoms share the space.", "Our own script averages the atoms' charges, and gives any maximum of the density on a bond between two like atoms of a non-metal or metalloid to those atoms.", "The remaining notes are on the crystal's structure and ground state.", "The gap in r²SCAN is typically 20 to 30% too narrow, by our tests."], "structure": {"cell": {"a": 6.975, "b": 10.222, "c": 10.242, "alpha": 114.59, "beta": 103.24, "gamma": 103.44}, "sites": [["Ca", "2i", 0.1645, 0.3674, 0.4028], ["Ca", "2i", 0.1895, 0.9718, 0.33], ["Ca", "2i", 0.2172, 0.0013, 0.9912], ["Ca", "2i", 0.2393, 0.4021, 0.0301], ["Al", "2i", 0.0049, 0.453, 0.7621], ["Al", "2i", 0.236, 0.2313, 0.6915], ["Al", "2i", 0.3374, 0.6756, 0.7254], ["Al", "2i", 0.3348, 0.9479, 0.6793], ["Al", "2i", 0.3951, 0.7296, 0.0469], ["Al", "2i", 0.4474, 0.6942, 0.4536], ["O", "2i", 0.0286, 0.2806, 0.7427], ["O", "2i", 0.1098, 0.5092, 0.6466], ["O", "2i", 0.1391, 0.5916, 0.9575], ["O", "2i", 0.1611, 0.0393, 0.6518], ["O", "2i", 0.2303, 0.8214, 0.7434], ["O", "2i", 0.2491, 0.5389, 0.2812], ["O", "2i", 0.2911, 0.2504, 0.5411], ["O", "2i", 0.404, 0.8671, 0.5195], ["O", "2i", 0.4149, 0.9194, 0.1669], ["O", "2i", 0.4511, 0.6279, 0.5863], ["O", "2i", 0.4573, 0.3483, 0.8643], ["O", "2i", 0.4882, 0.2592, 0.0874], ["F", "2i", 0.0343, 0.1547, 0.9564], ["F", "2i", 0.1393, 0.1295, 0.2101]], "relaxed_in": "r²SCAN", "starting_structure": "a calculated one from the Materials Project"}, "values": {"mean_charges_e": {"Ca": 1.66, "Al": 2.56, "O": -1.69, "F": -0.85}, "mean_basin_volumes_Å3": {"Ca": 12.2, "Al": 3.5, "O": 16.9, "F": 13.8}}, "ground_state": {"method": "r²SCAN", "program": "our DFT code", "energy_above_hull_meV_per_atom": 10, "magnetic_order": "none"}, "run_times": {"this_property": ["Our DFT code, r²SCAN single point with Bader charges (48 atoms, 80 k-points): 33 s on 16 vCPUs (AMD EPYC)."]}}